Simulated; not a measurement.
{"formula": "NaTl2F7", "space_group": "R-3m", "property": "effective masses", "method": {"name": "r²SCAN without spin–orbit coupling or phonons, as the bare bands' conductivity masses, averaged over each edge's carriers at 300 K", "program": "The DFT code and BoltzTraP2 26.3.1", "known_error": "We have no test on bands as narrow as its holes', whose masses depend strongly on the functional, and whose real carriers often hop as small polarons, while in our tests the electrons' masses of 12 semiconductors were 8% off HSE06's."}, "notes": ["A carrier's mass is the harmonic mean over directions.", "The distance to the next band is the least at one k-point, among the states within 0.1 eV of the edge.", "Spin–orbit coupling on its heavy atoms can change the masses markedly.", "Coordinates of k are in the reciprocal axes of the conventional cell.", "The remaining notes are on the crystal's structure and ground state.", "The gap of a halide in r²SCAN is typically 25 to 35% too narrow, by our tests."], "structure": {"cell": {"a": 3.924, "c": 30.933}, "sites": [["Na", "3a", 0, 0, 0], ["Tl", "6c", 0, 0, 0.4309], ["F", "3b", 0, 0, 0.5], ["F", "6c", 0, 0, 0.0781], ["F", "6c", 0, 0, 0.2185], ["F", "6c", 0, 0, 0.363]], "relaxed_in": "r²SCAN", "starting_structure": "a calculated one from the Alexandria database"}, "values": {"electron_mass_mₑ": 0.5, "electron_masses_by_direction_mₑ": {"in the ab plane": 0.48, "along c": 0.56}, "electron_density_of_states_mass_mₑ": 0.49, "effective_density_of_conduction_states_at_300_K_per_cm3": 8.6e+18, "conduction_bottom_at": "Γ", "distance_to_the_next_conduction_band_eV": 1.67, "hole_mass_mₑ": 6.7, "hole_masses_by_direction_mₑ": {"in the ab plane": 5.8, "along c": 9.6}, "hole_density_of_states_mass_mₑ": 22, "effective_density_of_valence_states_at_300_K_per_cm3": 2.6e+21, "valence_top_at": "zone-boundary point k = (0.5, 0, 0.5)", "distance_to_the_next_valence_band_eV": 0.02}, "ground_state": {"method": "r²SCAN", "program": "dft", "energy_above_hull_meV_per_atom": 28, "magnetic_order": "none"}, "run_times": {"this_property": ["r²SCAN single point with band energies (10 atoms, 100 k-points, bands at 49 k-points): 6 s on 4 vCPUs (Intel Xeon).", "r²SCAN single point with band energies, 4 runs (10 atoms, 100 k-points): from 6 s (bands at 287 k-points) to 15 s (bands at 320 k-points) on 16 vCPUs, summing to 38 s.", "BoltzTraP2, band interpolation and Boltzmann transport (10 atoms, 7 bands, 532 irreducible k-points): 9 s on 4 vCPUs (AMD EPYC).", "Together these used 11 vCPU-minutes."]}}